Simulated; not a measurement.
{"formula": "RbNa2BiCl6", "space_group": "R3", "property": "refractive index and optical absorption", "method": {"name": "r²SCAN with spin–orbit coupling, by independent particles, with the shift that would give HSE06's gap without the coupling, and without excitons, local fields or phonons", "program": "dft", "known_error": "In our tests it missed 15 measured gaps of compounds of Tl, Pb or Bi by 0.4 eV on average, mostly too low, and eight refractive indices were 4% too high."}, "notes": ["Each transition is smeared by 0.1 eV, which limits how well an onset is placed.", "The remaining notes are on the crystal's structure and ground state.", "Without spin–orbit coupling, the gap in r²SCAN+rVV10 of a compound of Pb, Bi or Po can be far wider than the real one, as it is in PbTe and Bi₂Te₃.", "With spin–orbit coupling a gap in r²SCAN+rVV10 is usually too narrow, so it needn't be nearer the real one than the gap without."], "structure": {"cell": {"a": 7.188, "c": 19.165}, "sites": [["Rb", "3a", 0, 0, 0], ["Na", "3a", 0, 0, 0.2076], ["Na", "3a", 0, 0, 0.7266], ["Bi", "3a", 0, 0, 0.529], ["Cl", "9b", 0.0107, 0.3397, 0.7943], ["Cl", "9b", 0.1001, 0.7471, 0.2879]], "relaxed_in": "r²SCAN+rVV10", "starting_structure": "a calculated one from the Alexandria database"}, "values": {"refractive_index_at_long_wavelengths": 1.8, "electronic_permittivity": 3.25, "refractive_index_at_589_nm": 1.87, "refractive_index_at_589_nm_by_polarisation": {"across c": 1.87, "along c": 1.85}, "birefringence_at_long_wavelengths": 0.012, "birefringence_at_589_nm": 0.016, "abbe_number": 17, "onset_of_direct_absorption_at_1_per_μm_eV": 3.98, "onset_above_band_gap_eV": 0.0, "onset_of_direct_absorption_at_10_per_μm_eV": 3.98, "direct_absorption_at_589_nm_per_μm": 0, "efficiency_of_an_ideal_solar_cell_0.5_μm_thick_by_direct_absorption_percent": 0.0}, "ground_state": {"method": "r²SCAN+rVV10", "program": "dft", "energy_above_hull_meV_per_atom": 28, "magnetic_order": "none"}, "notes_on_the_results": {"notes": ["Every transition is moved up by 0.55 eV, which without the coupling would make the least direct gap 5.15 eV, as in HSE06. The coupling narrows r²SCAN's least direct gap by 1.17 eV, to 3.43 eV, which the shift makes 3.98 eV. It narrows r²SCAN's band gap by 1.06 eV, and the same change turns the 5.05 eV in HSE06 into 3.98 eV.", "Up to 11 eV, the mean ε₂, smoothed by 0.1 eV, has peaks of 4.0 at 4.1 eV, 3.2 at 5.3 eV, 3.8 at 6.0 eV and 4.2 at 7.2 eV.", "Without the coupling, by the same functional and shift, absorption would reach 1 per μm at 5.15 eV, which is 0.10 eV above its band gap of 5.05 eV; the index at 589 nm would be 1.82; the Abbe number would be 24.0; a film's efficiency would be 0.0%."]}, "run_times": {"this_property": ["r²SCAN single point, 2 runs (10 atoms): 9 s (50 k-points) and 17 s (162 k-points) on 4 vCPUs (Intel Xeon).", "r²SCAN single point with band energies, 2 runs (10 atoms, 50 k-points): 13 s (bands at 18 k-points) and 27 s (bands at 41 k-points) on 4 vCPUs (Intel Xeon).", "HSE06 single point with band energies (10 atoms, 25 k-points, bands at 5 k-points): 20 s on 16 vCPUs (Intel Xeon).", "r²SCAN+SOC single point with band energies (10 atoms, 50 k-points, with a search for the band edges over many further k-points): 10 s on 16 vCPUs (Intel Xeon).", "r²SCAN+SOC single point with independent-particle optics (10 atoms, 4×4×4 k-mesh, 12×12×12 k-mesh for the optics, 186 bands): 3.3 min on 16 vCPUs (Intel Xeon).", "r²SCAN single point with independent-particle optics (10 atoms, 4×4×4 k-mesh, 12×12×12 k-mesh for the optics, 93 bands): 77 s on 16 vCPUs (Intel Xeon).", "r²SCAN single point with independent-particle optics (10 atoms, 4×4×4 k-mesh, 93 bands, k·p interpolation between the k-points): 36 s on 4 vCPUs (Intel Xeon).", "Together these used 88 vCPU-minutes."]}}